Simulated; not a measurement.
{"formula": "Zn2GeSiN4", "space_group": "I-4", "property": "lattice thermal conductivity", "of": {"temperature_K": 600}, "method": {"name": "the phonons' Boltzmann equation with three-phonon, four-phonon and isotope scattering, and wave-like tunnelling between branches, on forces from r²SCAN", "program": "The DFT code, phono3py 4.13 and FourPhonon 1.3, with our own scripts for the force constants", "known_error": "In our test of r²SCAN near 300 K on 44 crystals that are bonded in three dimensions, it lay typically 13% above single crystals' measured values and 50% above polycrystals', and one in ten was off by a factor of 2."}, "notes": ["Ge and Si are ordered here on sites with like surroundings, over which a real sample may mix them at random. The conductivity is the ordered model's. Scattering by disorder is left out, so the disordered alloy's may be several times lower, above all where it mixes unlike masses.", "The conductivity is a mean over directions, for the perfect lattice as it is at 0 K, whether or not that survives to this temperature.", "The force constants were fitted to the forces in 178 randomly displaced supercells, with Born charges found by perturbation theory with r²SCAN.", "The strongest bonds set the cubic forces' share, which says little of a loosely held atom.", "The carriers' medians are weighted by the heat that each mode carries, and that of the free path needn't be the product of the other two. These medians follow whichever modes still carry the heat, so more scattering can raise them.", "Branches are counted from the lowest at each wavevector.", "The phonons' mesh has 1,210 wavevectors, and a listed mode's share of the heat is that of all its equivalent wavevectors together. The modes nearest Γ also stand for the longer waves that the mesh misses, so their shares, and those of the lowest frequencies, depend on the mesh.", "Tunnelling between branches is in the conductivity, and is left out of the shares of the heat and of the medians.", "The grains' walls are taken to scatter every phonon. The values by axis within one grain have the bulk crystal's tunnelling.", "An element's sites are numbered in the order in which the structure lists them.", "Wavevectors q are in the reciprocal axes of the conventional cell.", "The remaining notes are on the crystal's structure and ground state.", "The gap in r²SCAN is typically 20 to 30% too narrow, by our tests."], "structure": {"cell": {"a": 4.496, "c": 8.515}, "sites": [["Zn", "2a", 0, 0, 0], ["Zn", "2c", 0, 0.5, 0.25], ["Ge", "2b", 0, 0, 0.5], ["Si", "2d", 0, 0.5, 0.75], ["N", "8g", 0.2059, 0.2607, 0.6299]], "relaxed_in": "r²SCAN", "starting_structure": "a calculated one from the Open Quantum Materials Database"}, "values": {"conductivity_W_per_m_K": 22, "conductivity_by_axis_W_per_m_K": {"a": 22, "b": 22, "c": 24}, "isotopically_pure_conductivity_W_per_m_K": 23, "conductivity_in_100_nm_grains_W_per_m_K": 9.4, "conductivity_by_axis_within_one_100_nm_grain_W_per_m_K": {"a": 9.6, "b": 9.6, "c": 9.2}, "frequency_below_which_heat_is_carried_in_100_nm_grains_cm-1": {"50%": 105, "90%": 178}, "percent_of_heat_by_the_lowest_three_branches_in_100_nm_grains": 87, "lattice_thermal_diffusivity_mm2_per_s": 6.6, "isochoric_heat_capacity_MJ_per_m3_K": 3.41, "heat_carriers": {"median_free_path_nm": 150, "median_speed_km_per_s": 4.5, "median_lifetime_ps": 33, "percent_of_heat_capacity_that_carries_half_the_heat": 0.43}, "frequency_below_which_heat_is_carried_cm-1": {"50%": 76, "90%": 136}, "percent_of_heat_by_frequency_cm-1": {"0 to 40": 12, "40 to 60": 27, "60 to 80": 14, "80 to 100": 16, "100 to 120": 12, "120 to 140": 10, "140 to 160": 3, "160 to 180": 1, "over 180": 4}, "percent_of_heat_by_branch": {"1": 38, "2": 29, "3": 27, "4": 1, "5": 2, "6": 1, "7 to 24": 3}, "modes_that_carry_the_most_heat": [{"branch": 3, "at": "q = (1/11, 0, 0)", "equivalent_wavevectors": 4, "frequency_cm-1": 49, "speed_km_per_s": 7.3, "lifetime_ps": 110, "percent_of_heat": 7.0}, {"branch": 3, "at": "q = (1/11, 0, 1/5)", "equivalent_wavevectors": 8, "frequency_cm-1": 84, "speed_km_per_s": 7.7, "lifetime_ps": 34, "percent_of_heat": 4.8}, {"branch": 1, "at": "q = (1/11, 0, 1/5)", "equivalent_wavevectors": 8, "frequency_cm-1": 36, "speed_km_per_s": 3.5, "lifetime_ps": 140, "percent_of_heat": 4.0}, {"branch": 2, "at": "q = (1/11, 0, 0)", "equivalent_wavevectors": 4, "frequency_cm-1": 36, "speed_km_per_s": 5.2, "lifetime_ps": 100, "percent_of_heat": 3.5}, {"branch": 1, "at": "q = (1/11, 0, 0)", "equivalent_wavevectors": 4, "frequency_cm-1": 32, "speed_km_per_s": 4.7, "lifetime_ps": 100, "percent_of_heat": 2.8}, {"branch": 2, "at": "q = (1/11, 1/11, 1/5)", "equivalent_wavevectors": 8, "frequency_cm-1": 52, "speed_km_per_s": 4.3, "lifetime_ps": 73, "percent_of_heat": 2.8}, {"branch": 2, "at": "q = (0, 0, 1/5)", "equivalent_wavevectors": 2, "frequency_cm-1": 41, "speed_km_per_s": 5.1, "lifetime_ps": 140, "percent_of_heat": 2.7}, {"branch": 1, "at": "q = (0, 0, 1/5)", "equivalent_wavevectors": 2, "frequency_cm-1": 41, "speed_km_per_s": 5.1, "lifetime_ps": 140, "percent_of_heat": 2.7}], "heat_capacity_weighted_anharmonic_linewidth_percent_of_frequency": 1.3, "cubic_forces_at_classical_thermal_displacements_percent_of_harmonic": 18, "four_phonon_percent_of_heat_carrying_phonons_scattering": 8, "tunnelling_percent_of_conductivity": 1}, "ground_state": {"method": "r²SCAN", "program": "dft", "energy_above_hull_meV_per_atom": 9, "magnetic_order": "none"}, "notes_on_the_results": {"notes": ["The conductivity would be 9% higher without four-phonon scattering, and unchanged in the relaxation-time approximation.", "Our own correction for the longest sound waves, which phono3py's mesh samples poorly, gives 17% of the conductivity.", "By the fitted force constants, the lowest optical mode at Γ is 178 cm⁻¹, moving the atoms mostly perpendicular to c, with 90% of its kinetic energy on Zn (52% on Zn2 and 37% on Zn1); and the lowest mode of the waves that double the cell, at q = (1/2, 1/2, 0), is 131 cm⁻¹, with 81% of its kinetic energy on Zn (43% on Zn1 and 38% on Zn2) and 11% on Ge.", "A separate calculation of its harmonic spectrum, by frozen waves, found no imaginary mode at its own wavevectors."]}, "run_times": {"this_property": ["Drawing of randomly displaced supercells: 2 s on 4 vCPUs (AMD EPYC).", "r²SCAN single point, 182 runs: from 6 s (24 atoms, 9 k-points) to 23 s (40 atoms, 16 k-points) on 4 vCPUs (AMD EPYC), summing to 37 min.", "r²SCAN DFPT permittivity and Born charges with their ground state (8 atoms, 5×5×5 k-mesh, further k-points of its own for the field's response): 27 s on 4 vCPUs (AMD EPYC).", "phono3py and FourPhonon, phonon Boltzmann transport with three-phonon scattering and randomly sampled four-phonon processes, after a fit of force constants to given forces (8 atoms, 1,210 three-phonon q-points): 2.9 min on 16 vCPUs (AMD EPYC).", "Together these used 3.3 vCPU-hours."]}}